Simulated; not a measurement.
{"formula": "Li2MnF5", "space_group": "C2/c", "property": "dielectric response", "method": {"name": "r²SCAN+U (U = 1.7 eV on Mn) finite displacements for the vibrations and the Born charges, by forces and Berry phases, and HSE06 perturbation theory for the electronic permittivity, at 0 K, in its magnetic order and averaged over that order's domains", "program": "dft", "known_error": "In our tests of this method on magnetic insulators in which HSE06 gave a value, most of them with a U, the electronic permittivity was typically 5% from the measured one (12 crystals, whose mean errors reached 10%), and the static one typically 7% (15, many measured at room temperature, whose mean errors reached 21%)."}, "notes": ["Perturbation theory here doesn't take r²SCAN with spin, so the electronic permittivity is HSE06's, on the same structure.", "The indices and the reflectance, at normal incidence, hold well below the gap and above the vibrations, and the polarisability is by Clausius and Mossotti's relation. A single permittivity is a mean over directions, and the single index and the reflectance follow from the mean electronic permittivity. The principal indices are listed lowest first, and the birefringence is their spread.", "Tensors have x along a and y in the plane of a and b, and a Born tensor is that of the atom at its site's listed position, with a row for each direction of the field. An element's sites are numbered in the structure's order.", "The listed frequencies are harmonic, at Γ and transverse, with each degenerate set given once. Stability away from Γ wasn't calculated.", "The remaining notes are on the crystal's structure and ground state.", "In our tests on five chlorides and bromides, the gap in r²SCAN with a U was up to 1.5 eV too narrow. We have tested no fluoride, whose gap may be several eV too narrow.", "r²SCAN+U can choose the wrong magnetic order, or give one to a crystal that really has none."], "values": {"static_permittivity": 7.69, "electronic_permittivity": 2.21, "ionic_permittivity": 5.48, "refractive_index": 1.49, "principal_refractive_indices": [1.454, 1.494, 1.508], "birefringence": 0.054, "reflectance_below_the_gap": 0.038, "electronic_polarisability_Å3_per_formula_unit": 5.74, "static_permittivity_tensor": [[5.61, 0, -1.0], [0, 7.12, 0], [-1.0, 0, 10.3]], "electronic_permittivity_tensor": [[2.19, 0, 0.06], [0, 2.27, 0], [0.06, 0, 2.16]], "born_charges_e": [{"site": "Li", "mean": 1.12, "tensor": [[1.1, 0.1, 0.04], [0.04, 1.19, -0.11], [0.04, 0.08, 1.08]]}, {"site": "Mn", "mean": 2.95, "tensor": [[2.85, -0.01, 0.1], [-0.09, 3.07, 0.06], [0.1, 0.07, 2.92]]}, {"site": "F1", "mean": -1.14, "tensor": [[-0.86, 0, 0.36], [0, -1.13, 0], [0.33, 0, -1.43]]}, {"site": "F2", "mean": -1.02, "tensor": [[-0.86, -0.39, 0.15], [-0.38, -1.33, 0.09], [0.16, 0.15, -0.87]]}, {"site": "F3", "mean": -1.0, "tensor": [[-1.23, -0.19, -0.42], [-0.22, -0.83, -0.17], [-0.41, -0.18, -0.96]]}], "infrared_active_frequencies_cm-1": [100, 135, 158, 182, 188, 207, 211, 223, 224, 258, 265, 274, 303, 323, 347, 362, 380, 417, 425, 447, 561, 570, 589, 603], "permittivity_that_each_adds": [0.09, 0.11, 0.04, 1.2, 0.22, 0.01, 0.27, 0.04, 0.94, 0.36, 0.39, 0.04, 0.1, 0.14, 0.23, 0.08, 0.25, 0.2, 0.35, 0.01, 0.22, 0.09, 0.08, 0.03], "other_optical_frequencies_cm-1": [104, 124, 147, 172, 187, 188, 229, 236, 275, 284, 301, 313, 359, 379, 389, 410, 414, 454, 470, 547, 561], "highest_polar_longitudinal_frequency_cm-1": 699}, "structure": {"cell": {"a": 9.902, "b": 4.968, "c": 7.365, "beta": 112.19}, "sites": [["Li", "8f", 0.1334, 0.4908, 0.238], ["Mn", "4a", 0, 0, 0], ["F", "4e", 0, 0.7842, 0.25], ["F", "8f", 0.0852, 0.3123, 0.4531], ["F", "8f", 0.1804, 0.1485, 0.148]], "relaxed_in": "r²SCAN+U (U = 1.7 eV on Mn)", "starting_structure": "a measured one from the Crystallography Open Database"}, "ground_state": {"method": "r²SCAN+U", "program": "dft", "energy_above_hull_meV_per_atom": 0, "magnetic_order": "antiferromagnetic"}, "notes_on_the_results": {"notes": ["Of the 5.48 that the ions add to the mean permittivity, 1.20 comes from the vibration at 182 cm⁻¹ (kinetic energy 58% F and 42% Li) and 0.94 from that at 224 cm⁻¹ (60% F, 28% Mn and 12% Li). The lowest vibration that adds 0.1 or more is at 135 cm⁻¹ (58% F and 39% Mn), and adds 0.11. The polar vibrations' mean frequency, weighted by what each adds and taken over inverse squares, is 234 cm⁻¹. That leaves out those under 135 cm⁻¹, which together add only 0.09.", "The lowest optical vibration's kinetic energy is 57% F and 38% Mn, and the highest one's 58% F and 40% Mn.", "The structure's symmetry forbids piezoelectricity.", "For comparison, the crystal was relaxed again and calculated wholly in PBEsol, with a U of 3.9 eV on Mn. Its volume there is 1.6% larger. Its gap on the k-mesh is then 2.37 eV. That gives a mean electronic permittivity of 2.39 and a static one of 8.53, with the lowest vibration at 96 cm⁻¹. That relaxation, and any run in PBEsol with phonons or Berry phases, count in this record's times, but not in its values."]}, "run_times": {"this_property": ["r²SCAN+U finite-difference Γ-point phonons with their ground state (32 atoms, 60 k-points, spin-polarised): 30 min on 16 vCPUs (AMD EPYC).", "r²SCAN+U single point with Berry-phase polarisation, 49 runs (32 atoms, 96 k-points, spin-polarised): 25 to 62 s each on 16 vCPUs (AMD EPYC), summing to 38 min.", "HSE06 single point (32 atoms, 18 k-points, spin-polarised): 7.3 min on 16 vCPUs (AMD EPYC).", "HSE06 DFPT permittivity and Born charges with their ground state (32 atoms, 18 k-points, further k-points of its own for the field's response, spin-polarised): 4.9 min on 32 vCPUs (AMD EPYC).", "PBEsol+U single point, 3 runs (32 atoms, spin-polarised): from 8 s (30 k-points) to 21 s (120 k-points) on 16 vCPUs (AMD EPYC), summing to 38 s.", "PBEsol+U search for the lowest filling of the orbitals (32 atoms, 8 k-points, spin-polarised, light settings): 10 s on 4 vCPUs (AMD EPYC).", "PBEsol+U relaxation (32 atoms, 30 k-points, spin-polarised, 6 steps): 15 s on 16 vCPUs (AMD EPYC).", "PBEsol+U single point with band energies, 2 runs (32 atoms, 120 k-points, spin-polarised): 26 s (bands at 53 k-points) and 31 s (bands at 114 k-points) on 16 vCPUs (AMD EPYC).", "PBEsol+U DFPT Γ-point phonons, permittivity and Born charges with their ground state (32 atoms, 60 k-points, further k-points of its own for the field's response, spin-polarised): 3.2 min on 16 vCPUs (AMD EPYC).", "Together these used 24 vCPU-hours."]}}